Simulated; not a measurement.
{"fragment": "CH", "formula": "CH", "face": "C54-TiSi₂(111)", "about": "Part of a network of reactions for the thermal atomic layer deposition of TiSi2 on itself. The slab was cut from the crystal at rev-vdW-DF2's lattice (a = 4.805, b = 8.267, c = 8.541 Å), and is 6.9 Å thick, with its lowest 42% of atoms held and Si outermost. In rev-vdW-DF2 it had the lowest surface energy of 26 endings of 9 low-index faces that aren't polar, each in its smallest cell, at chemical potentials midway between those of the film's equilibria with its two neighbouring solids. In rev-vdW-DF2's tests of this slab with Cl, CO and an adatom, a finer k-mesh than the energies' moved an energy of adsorption by up to 0.01 eV (1.1%), a wider cell (where the site was the same) by 0.006 eV (0.5%), and more held layers by 0.04 eV (3.5%), where the percentages are of those energies' mean size. The film is taken to be this form of the crystal, though it may grow in another, or be amorphous.", "method": "Plane-wave PAW DFT. rev-vdW-DF2 made the structures and vibrations, from starts that learned potentials proposed, and r²SCAN+rVV10, optB88-vdW and RPBE are single points on those structures. optB88-vdW is close kin to rev-vdW-DF2, so their agreement shows little, and RPBE has no dispersion, so it binds large fragments too weakly. A star marks what is adsorbed. Each fragment is alone in its cell on a clean face, where a film that grows is crowded and rough. Energies are electronic, with no zero-point energy unless they say so. The slab is Ti24Si48, with its lowest 30 atoms held, in a cell of 1.36 nm² by 22.5 Å, with a dipole correction. Its k-mesh is 2×2 shifted for structures and 3×3 for energies, which are extrapolated from a Gaussian smearing of 0.2 eV. Each energy had a search for lower electronic states. rev-vdW-DF2's also tested for a magnet, and the other methods have spin only where it found one. Free molecules and solids were relaxed in rev-vdW-DF2 too, in cells and meshes of their own, and each method has one cutoff for them and the slab. Atoms count as bonded within 1.22 times the sum of their covalent radii plus 0.1 Å, and hollows of different stacking aren't told apart. Wavenumbers are with the slab held still, so by the reduced mass the stretch of a bond to one of its atoms is too low, by up to about half where that atom is much the lighter.", "search": "The learned potential PET-MAD relaxed 32 starts, which were made by docking it at random sites. It then tried 16 changes to the lowest. Another learned potential relaxed 48 more starts. DFT relaxed 3 of the proposed structures.", "known_errors": ["Against 9 binding energies of H, O and small molecules on Ru, Rh and Ir, derived from measurements, the mean absolute error was 0.33 eV (29% of the mean size) in rev-vdW-DF2, 0.49 (43%) in r²SCAN+rVV10, 0.33 (29%) in optB88-vdW and 0.29 (25%) in RPBE. In rev-vdW-DF2, all of them were too strong. RPBE's error is mostly that of NH₃ and two alkanes, which it binds too weakly or not at all. In rev-vdW-DF2, 7 differences between them of over 0.2 eV (0.61 on average) were 25% off, and 100% had the right sign. So rev-vdW-DF2 missed our pass mark (0.2 eV and 25%, with differences under 50% off and 85% right in sign). Trends between faces are barely tested. No measured case had a halogen, a precursor or a large ligand, or was on Mo or a compound.", "A random 75 early fragments were searched again, about three times as hard and from another seed. In rev-vdW-DF2 that found a state over 0.1 eV lower (3% of a mean formation energy) in 6 of them, by at most 0.8 eV. The larger ones among them had had about 50 to 65 starts on PET-MAD, where later ones have 112."], "formation_energy_eV": {"reaction": "CH4(g) → CH* + 1.5 H2(g)", "rev-vdW-DF2": 1.1, "r²SCAN+rVV10": 1.23, "optB88-vdW": 1.12, "RPBE": 1.54, "range": "0.44 eV, 35% of their mean size (0.13 eV without RPBE)", "signs": "agree"}, "in_rev-vdW-DF2": {"bonded": "C to 2 Si and 2 Ti", "bonds_to_the_slab_Å": {"C1–Si(s)": [1.88, 1.89], "C1–Ti(s)": [2.22, 2.34]}, "own_bonds_Å": {"C1–H2": 1.1}, "bader_charge_e": -1.78, "bader_charges_e": {"C1": -1.85, "H2": 0.07}, "work_function_eV": {"clean": 4.68, "with_it": 4.61}, "d_band_centre_of_the_bonded_atoms_when_clean_eV": 1.08, "largest_move_of_a_slab_atom_Å": 0.31, "wavenumbers_cm-1": "280 459 587 666 823 2965", "poses_and_their_eV_above_it_on_the_structures_mesh": [["C to 2 Si and 2 Ti", 0.0], ["C to 2 Si and 2 Ti", 0.2], ["C to 2 Si and 1 Ti", 0.25]], "structure_Å": "C1 0.00 0.00 0.21; H2 0.39 -0.14 1.23; Ti(s) 1.19 0.61 -1.71; Ti(s) -1.87 -0.14 -0.98; Si(s) 0.14 -1.66 -0.67; Si(s) -0.44 1.84 0.13"}, "run_times": ["a search for a fragment's poses with the learned potential PET-MAD (74 atoms): 154 s on 16 vCPUs (AMD EPYC).", "relaxations with a learned potential, and not DFT (74 atoms): 2 s on one shared H100.", "rev-vdW-DF2 relaxation of a slab, 4 runs (72 to 74 atoms): 25 to 79 s each on 16 vCPUs (AMD EPYC).", "rev-vdW-DF2 single point on a slab, with a search for lower electronic states, 3 runs (72 to 74 atoms): 15 to 280 s each on 16 vCPUs (AMD EPYC).", "r²SCAN+rVV10 single point on a slab, with a search for lower electronic states, 2 runs (72 to 74 atoms): 68 to 124 s each on 16 vCPUs (AMD EPYC).", "optB88-vdW single point on a slab, with a search for lower electronic states, 2 runs (72 to 74 atoms): 23 to 43 s each on 16 vCPUs (AMD EPYC).", "RPBE single point on a slab, with a search for lower electronic states, 2 runs (72 to 74 atoms): 31 to 35 s each on 16 vCPUs (AMD EPYC).", "rev-vdW-DF2 force constants of an adsorbate by finite differences in the DFT code (74 atoms): 173 s on 16 vCPUs (AMD EPYC)."]}